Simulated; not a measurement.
{"formula": "Zr4CoSi", "space_group": "P4/mcc", "property": "magnetic ground state among collinear orders", "method": {"name": "r²SCAN", "program": "dft", "known_error": "On metals of V to Ni other than oxides and halides in our tests, it told rightly whether a magnet has a net moment or is an antiferromagnet in 82 of 96, made strong magnets' net moments 14% too large on average, and gave moments to 13 of 22 that have no magnetic order. Its competing phases and elements may have used any of our builds. Put on one zero, their energies agreed within 0.13 meV per atom in nine of ten, but about one magnetic run in fifty ended in another state."}, "notes": ["The moments are spins alone, and a site's is that within a sphere whose radius is about 0.4 of its atom's shortest bond.", "The polarisation is averaged over about 0.1 eV.", "Moments that are too large can reverse the polarisation's sign, as they do in iron.", "r²SCAN puts the magnetic metals Cr, Fe and Co too low in energy beside many of their compounds, so one that has been made can seem unstable, most of all where that element is among its competing phases.", "In our tests r²SCAN made most magnetic metals' net moments too large, a few by over half. A weak moment can be several times too large, and even a large one may not be real."], "caution": "Some of these results are doubtful; see the notes after them.", "structure": {"cell": {"a": 6.517, "c": 5.36}, "sites": [["Zr", "8m", 0.1558, 0.3297, 0], ["Co", "2a", 0, 0, 0.25], ["Si", "2c", 0.5, 0.5, 0.25]], "relaxed_in": "r²SCAN", "starting_structure": "a calculated one from the Alexandria database"}, "values": {"magnetic_order": "ferrimagnetic", "kind_of_order_is_decided_in_this_method": false, "net_moment_μB_per_formula_unit": 0.06, "magnetisation_T": 0.006, "site_moments_μB": {"Zr": 0.08, "Co": -0.59}, "spin_polarisation_at_fermi_level_percent": 18, "list_of_orders": [{"order": "parallel spins on Co", "energy_meV_per_magnetic_atom": 0}, {"order": "spins opposed in none of the Co–Co pairs at 2.68 Å and all at 6.52 Å", "energy_meV_per_magnetic_atom": 1.9}, {"order": "spins opposed in none of the Co–Co pairs at 2.68 Å and half at 6.52 Å", "energy_meV_per_magnetic_atom": 5.3}, {"order": "spins opposed in half of the Co–Co pairs at 2.68 Å and all at 6.52 Å", "energy_meV_per_magnetic_atom": 12.7}, {"order": "spins opposed in all of the Co–Co pairs at 2.68 Å and all at 6.52 Å (0.3 μB on Co)", "energy_meV_per_magnetic_atom": 24}]}, "ground_state": {"method": "r²SCAN", "program": "dft", "energy_above_hull_meV_per_atom": 79}, "notes_on_the_results": {"notes": ["By their coarse meshes of k-points, the list's energies can be several meV off.", "The magnetic order is undecided, since the lowest states are too close to rank with confidence. The values are for one of them. The sites' moments are largely cancelled by an opposed spin that is spread over the other atoms and between them.", "This is the lowest state found from ten collinear starts. The list's distances and energies, per Co, are from rougher runs with fewer k-points, on the structure relaxed from parallel spins. With the two compared states relaxed and with the full k-points, the best other state whose large spins aren't parallel lies 0.8 meV per Co higher. The list leaves out further states, from +17.7 up."]}}